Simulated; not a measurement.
{"formula": "ReAlGe", "space_group": "I4mm", "property": "refractive index and optical absorption", "method": {"name": "r²SCAN by independent particles, moved to HSE06's gap, without excitons, local fields, phonons or spin–orbit coupling", "program": "dft", "known_error": "In our tests on 54 crystals with direct gaps over 1.2 eV, it missed the refractive index measured below the gap by 3% on average, while Abbe numbers were about a quarter too high, and absorption near the edge was often only half the measured."}, "notes": ["If p, d or f levels of Re form a band edge, spin–orbit coupling mixes them, which can shrink the spread between polarisations.", "Coordinates of k are in the reciprocal axes of the conventional cell.", "The remaining notes are on the crystal's structure and ground state.", "In an intermetallic compound, boride, carbide or silicide of a transition metal, the gap in r²SCAN can be too wide as well as too narrow.", "With spin–orbit coupling a gap in r²SCAN is usually too narrow, so it needn't be nearer the real one than the gap without."], "caution": "Some of these results are doubtful; see the notes after them.", "structure": {"cell": {"a": 3.24, "c": 8.127}, "sites": [["Re", "2a", 0, 0, 0], ["Al", "2a", 0, 0, 0.3321], ["Ge", "2a", 0, 0, 0.6585]], "relaxed_in": "r²SCAN", "starting_structure": "a calculated one from the Materials Project"}, "values": {"refractive_index_at_long_wavelengths": 4.21, "electronic_permittivity": 17.8, "refractive_index_at_589_nm": 4.82, "refractive_index_at_589_nm_by_polarisation": {"across c": 4.42, "along c": 5.52}, "birefringence_at_long_wavelengths": 0.186, "birefringence_at_589_nm": 1.101, "abbe_number": null, "onset_of_direct_absorption_at_1_per_μm_eV": 1.15, "onset_above_band_gap_eV": 0.56, "onset_of_direct_absorption_at_10_per_μm_eV": 2.07, "direct_absorption_at_589_nm_per_μm": 11, "efficiency_of_an_ideal_solar_cell_0.5_μm_thick_by_direct_absorption_percent": 12.2}, "ground_state": {"method": "r²SCAN", "program": "dft", "energy_above_hull_meV_per_atom": 0, "magnetic_order": "none"}, "notes_on_the_results": {"notes": ["Every transition is moved up by 0.32 eV, which makes the least direct gap 1.13 eV, as in HSE06. The band gap in HSE06 is 0.59 eV, and without phonons nothing is absorbed between the two.", "The transition across r²SCAN's least direct gap, at the zone-boundary point k = (0, 0, 1), is allowed: its Kane energy 2|p|²/m is 4.03 eV, as a mean over polarisations (6.0 across c and 0.00 along c). That is summed over the 2 transitions within about 0.03 eV of the lowest.", "Some polarisation reaches 1 per μm at 1.14 eV, and at 1.66 eV all of them do, a spread of 0.52 eV. By axis, it is first reached at 1.14 eV across c and 1.66 eV along c.", "Up to 8 eV, the mean ε₂, smoothed by 0.1 eV, has peaks of 30 at 4.4 eV and 22 at 5.1 eV.", "Light of 589 nm lies above the direct gap, so the index there is the real part of a complex one, which we haven't tested and which can change fast with the wavelength. The mean index rises by 0.2034 from 656 to 486 nm, for an Abbe number of 18.8, which doesn't count, since the crystal absorbs at or near those wavelengths.", "Sunlight (AM1.5G) offers 62.5 mA/cm² above the band gap of 0.59 eV, of which a film 500 nm thick on a mirror, with no reflection at its front, absorbs 42.0 by direct transitions. With only the radiative loss of a perfect absorber with that gap, a film's efficiency would be 12.2%. With so indirect a gap a real film also absorbs with a phonon's help, as silicon does, and could be far more efficient.", "Spin–orbit coupling, which is left out, narrows the least direct gap by 0.39 eV, and may move the onsets by as much. A solar cell's efficiency could be far from this one.", "The onsets share the error of HSE06's gap. In our tests on 27 semiconductors to which it gave under 1 eV, HSE06 missed the measured gap by 0.2 eV on average."]}, "run_times": {"this_property": ["HSE06 single point with band energies (3 atoms, 432 k-points, bands at 2 k-points): 10 s on 16 vCPUs (AMD EPYC).", "r²SCAN single point with independent-particle optics (3 atoms, 864 k-points, 31 bands, k·p interpolation between the k-points): 15 s on 4 vCPUs (AMD EPYC).", "r²SCAN single point with independent-particle optics (3 atoms, 864 k-points, 1 k-point for the optics, 10 empty bands): 8 s on 4 vCPUs (AMD EPYC).", "Together these used 4.2 vCPU-minutes."]}}